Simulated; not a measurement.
{"formula": "Na2MgGeSe4", "space_group": "I-42m", "property": "band gap", "method": {"name": "HSE06, without phonons or spin–orbit coupling, but for the values that name the coupling", "program": "dft", "known_error": "In our tests on 150 semiconductors to which it gave 1 to 4 eV, HSE06 missed the measured gap by 0.3 eV on average, and was up to about 1 eV too narrow in ionic ones."}, "notes": ["Coordinates of k are in the reciprocal axes of the conventional cell."], "values": {"band_gap_eV": 2.52, "gap_type": "direct", "valence_top_at": "zone-boundary point k = (1, 0, 0)", "conduction_bottom_at": "zone-boundary point k = (1, 0, 0)", "least_direct_gap_eV": 2.52, "band_gap_with_spin_orbit_eV": 2.51}, "structure": {"cell": {"a": 7.603, "c": 6.588}, "sites": [["Na", "4c", 0, 0.5, 0], ["Mg", "2a", 0, 0, 0], ["Ge", "2b", 0, 0, 0.5], ["Se", "8i", 0.1735, 0.1735, 0.2775]], "relaxed_in": "r²SCAN", "starting_structure": "a calculated one from the Alexandria database"}, "ground_state": {"method": "r²SCAN", "program": "dft", "energy_above_hull_meV_per_atom": 19, "band_gap_eV": 1.98, "magnetic_order": "none"}, "notes_on_the_results": {"notes": ["The gap with spin–orbit coupling is HSE06's, less the 0.01 eV that the coupling takes from the gap in r²SCAN on this structure."]}, "run_times": {"this_property": ["HSE06 single point with band energies (8 atoms, 45 k-points, bands at 5 k-points): 29 s on 16 vCPUs (Intel Xeon).", "r²SCAN+SOC single point with band energies (8 atoms, 45 k-points, with a search for the band edges over many further k-points): 39 s on 16 vCPUs (AMD EPYC).", "Together these used 18 vCPU-minutes.", "Of these, the runs added for a study of the band edges with spin–orbit coupling (methods run: r²SCAN+SOC) used 10 vCPU-minutes.", "A calculation may also rest on runs that weren't added for it."]}}